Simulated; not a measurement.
{"formula": "RbTiO(PO4)", "space_group": "Pna2_1", "property": "the elastic constants, and the bulk, shear and Young's moduli", "method": {"name": "small strains, starting from the crystal as relaxed in BLYP", "program": "our DFT code", "run_in": "BLYP", "as_run": ["Our DFT code strained the relaxed crystal, in BLYP."], "in_general": "The cell is strained slightly along each independent direction, its atoms are relaxed, and the elastic constants are read from the stresses, in the ground state's own method and magnetic order. The moduli are Hill's means for a dense polycrystal at 0 K. They say how a perfect crystal gives at first, and nothing of when it yields or breaks. Our DFT code, VASP or ABINIT gives the forces and stresses, and our own scripts fit the constants to them. Outside our DFT code they also relax the atoms, and they correct VASP's stress for its cutoff."}, "notes": ["Our DFT code strained the relaxed crystal, in BLYP."], "structure": {"cell": {"a": 13.263, "b": 6.653, "c": 10.756}, "sites": [["Rb", "4a", 0.1057, 0.1946, 0], ["Rb", "4a", 0.1164, 0.784, 0.2502], ["Ti", "4a", 0.1291, 0.4982, 0.5748], ["Ti", "4a", 0.2469, 0.765, 0.8232], ["P", "4a", 0, 0.3365, 0.3169], ["P", "4a", 0.1794, 0.003, 0.5648], ["O", "4a", 0.0151, 0.4807, 0.4274], ["O", "4a", 0.0162, 0.5374, 0.6948], ["O", "4a", 0.0954, 0.7987, 0.8395], ["O", "4a", 0.096, 0.2056, 0.2941], ["O", "4a", 0.1145, 0.1922, 0.5938], ["O", "4a", 0.1143, 0.8153, 0.5346], ["O", "4a", 0.221, 0.4559, 0.4346], ["O", "4a", 0.2228, 0.5501, 0.6862], ["O", "4a", 0.2503, 0.4589, 0.1781], ["O", "4a", 0.251, 0.5451, 0.9494]], "relaxed_in": "BLYP", "starting_structure": "a measured one from the Crystallography Open Database"}, "values": {"bulk_modulus_in_GPa": 73, "shear_modulus_in_GPa": 44, "Young's_modulus_in_GPa": 110}, "notes_on_the_results": {"notes": ["Elastic constants in GPa (atoms relaxed under strains of about 1%, x along a and y in the plane of a and b): C₁₁ = 129, C₁₂ = 39.9, C₁₃ = 42.9, C₂₂ = 130, C₂₃ = 50.2, C₃₃ = 133, C₄₄ = 47.6, C₅₅ = 45.7, C₆₆ = 41.5.", "A polycrystal, by Hill's mean: bulk modulus 73.0 GPa, shear modulus 44.1 GPa, Young's modulus 110 GPa, Poisson's ratio 0.25."]}, "run_times": {"this_calculation": ["Our DFT code, BLYP relaxation in a fixed cell for the elastic constants, 7 runs (64 atoms, 24 k-points): from 32 s (3 steps) to 3.9 min (7 steps) on 16 vCPUs, summing to 13 min."]}}